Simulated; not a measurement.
{"formula": "Ta2O3(TeO3)2", "space_group": "P2_1/c", "property": "point defect", "of": {"defect": "N on O's site", "site": ["O", "4e", 0.2845, 0.065, 0.9104]}, "method": {"name": "HSE06 supercell at one k-point, with the atoms held where r²SCAN left them after a search in PBEsol, and corrected for its size", "program": "VASP 6.6.1, with our DFT code for the band gap and the permittivities, and pydefect 0.10.1 for the correction"}, "notes": ["In such a compound of Ta, HSE06's gap may be too wide as well as too narrow, and the levels' depths err with it.", "The remaining notes are on the crystal's structure and ground state.", "In a wide-gap oxide of Ti, V, Nb, Ta, Mo or W, the gap in r²SCAN is typically 0 to 15% below the measured edge of absorption, by our tests."], "caution": "Some of these results are doubtful; see the notes after them.", "structure": {"cell": {"a": 7.155, "b": 7.557, "c": 14.731, "beta": 102.78}, "sites": [["Ta", "4e", 0.0538, 0.2011, 0.9329], ["Ta", "4e", 0.3671, 0.0042, 0.5986], ["Te", "4e", 0.1292, 0.6367, 0.8162], ["Te", "4e", 0.461, 0.064, 0.8338], ["O", "2a", 0, 0, 0], ["O", "2d", 0.5, 0, 0.5], ["O", "4e", 0.0946, 0.5923, 0.6886], ["O", "4e", 0.1142, 0.0977, 0.3531], ["O", "4e", 0.1751, 0.6705, 0.0526], ["O", "4e", 0.2076, 0.196, 0.5439], ["O", "4e", 0.2771, 0.0487, 0.7202], ["O", "4e", 0.2845, 0.065, 0.9104], ["O", "4e", 0.3986, 0.657, 0.8327], ["O", "4e", 0.4803, 0.1914, 0.3284]], "relaxed_in": "r²SCAN", "starting_structure": "a measured one from the Crystallography Open Database"}, "values": {"host_band_gap_eV": 4.67, "stable_charges": null, "transition_levels": [{"charges": "+3/+2", "above_valence_band_eV": 1.79, "below_conduction_band_eV": 2.88}, {"charges": "+2/-1", "above_valence_band_eV": null, "below_conduction_band_eV": null}]}, "ground_state": {"method": "r²SCAN", "program": "our DFT code", "energy_above_hull_meV_per_atom": 0, "magnetic_order": "none"}, "notes_on_the_results": {"notes": ["Charges from +3 to −1 were calculated, in a supercell of 104 atoms whose images lie 10.4 Å apart. There, at one mean-value k-point, away from Γ, VASP relaxed 17 defect structures with PBEsol, and then, with r²SCAN, the best at each charge that the defect held. A relaxation stops, often at its first step in the second functional, once it is predicted to gain under 4 meV more in the first or 8 meV in the second, and that gain is counted. One that runs out of steps may have up to 50 meV left. The size correction (after Kumagai and Oba) uses a static permittivity of 20 to 27 by axis. Of three sites it is on the one that is lowest at a charge of −1, by 0.34 and 0.41 eV in PBEsol. Its other charges were started only there, and on another site its levels may differ. Of the ten sites that O has, only three were calculated.", "VASP then ran HSE06 on five of the defect's structures and on the perfect cell, with the atoms held. Those are the states that were stable in r²SCAN or might become so, and the hybrid hasn't tested any other charge. The valence-band top is the perfect cell's highest level, moved by r²SCAN's step from its k-point to the true top, and the gap of 4.7 eV is HSE06's by our DFT code. These values leave out spin–orbit coupling, which narrows the ground state's gap by 0.10 eV.", "The study in r²SCAN has these doubts. The closed shell at a charge of +1 came out unstable beside a stable open one, from whose structure it wasn't started. So a lower form or spin of it may have been missed, and its energy and levels aren't settled. The hybrid ran only on its structures, so a level beside a charge of +1 isn't settled here either.", "As the Fermi level rises through the gap, the defect's charge seems to go from +3 to +2, then −1. (+3/+2) lies 1.79 eV above the valence-band top and 2.88 eV below the conduction-band bottom. (+2/−1) isn't settled, and came out 2.09 eV above the valence-band top and 2.59 eV below the conduction-band bottom. It takes more than one electron at once (negative U), and there the charge +1 lies 0.50 eV higher and 0 lies 0.22 eV higher.", "Counting from the valence-band top, the study from r²SCAN's energies, in the same gap, has (+3/+2) at 1.75 eV; (+2/−1) at 1.97 eV. Not all of that study's levels are settled.", "At a charge of −1, it has 1 Te at 1.88 Å and 1 Ta at 1.90 Å, where O had 1 Te at 1.87 Å and 1 Ta at 2.03 Å. At a charge of +2, with one unpaired electron and 91% of the atoms' spin on one N and one O, it has 1 O at 1.33 Å and 1 Ta at 2.16 Å, where O had 1 Te at 1.87 Å and 1 Ta at 2.03 Å (of which 1 Te is now 2.11 Å away), and lies 0.3 Å off the site, and one O atom has moved 1.3 Å towards the defect's site. At a charge of +3, it has 1 O at 1.22 Å and 1 Ta at 2.23 Å, where O had 1 Te at 1.87 Å and 1 Ta at 2.03 Å (of which 1 Te is now 2.37 Å away), and lies 0.6 Å off the site, and one O atom has moved 1.2 Å towards the defect's site.", "At a charge of +3, HSE06 leaves a force of 0.7 eV/Å, net of any in the perfect cell, on an atom, so that state might gain up to some tenths of an eV by relaxing.", "No charge more positive than +3 was calculated, though it may reach one, so a level may be missing. Only the nearest neighbours are listed, so longer bonds may be left out."], "on_the_method": {"known_error": "Only two deep acceptors' levels were checked, which were 0.06 and 0.13 eV deeper than measured."}}, "run_times": {"this_property": ["Our DFT code, r²SCAN single point (52 atoms, 18 k-points): 15 s on 16 vCPUs (Intel Xeon).", "Our DFT code, HSE06 single point with band energies (52 atoms, 8 k-points, bands at 2 k-points): 2.1 min on 32 vCPUs (AMD EPYC).", "Our DFT code, r²SCAN single point with band energies (52 atoms, 24 k-points, bands at 4 k-points): 11 s on 16 vCPUs (AMD EPYC).", "Our DFT code, r²SCAN DFPT Γ-point phonons, permittivity and Born charges with their ground state (52 atoms, 18 k-points, further k-points of its own for the field's response): 2.8 min on 16 vCPUs (AMD EPYC).", "pydefect, finite-size charge corrections, 22 runs: 1 to 3 s each on 4 vCPUs (AMD EPYC), summing to 46 s.", "Its runs, timed or not, include those on the perfect crystal, and the semilocal search for the defect's structures."]}}